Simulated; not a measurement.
{"formula": "Th2Se5", "space_group": "Pbcn", "property": "the band gap in LAK, TASK, mTASK or HLE17, semilocal stand-ins for a hybrid", "method": {"name": "a meta-GGA made for gaps, starting from the crystal as relaxed in r²SCAN", "program": "VASP 6.6.1", "settings": {"functional": "mTASK"}, "run_in": "mTASK", "in_general": "Each meta-GGA is self-consistent on the ground state's structure and magnetic order, without spin–orbit coupling. Against measured gaps, our mean signed errors for s–p semiconductors and for insulators over 4.5 eV were: TASK +0.1 and −0.5 eV, mTASK +0.4 and +0.5, LAK −0.2 and −2.4, HLE17 −0.3 and −1.7, and r²SCAN −0.6 and −2.5. All were low for oxides with empty d shells, and TASK averaged −0.7 in oxides and fluorides. VASP gives the levels, and our own scripts find the band edges. Any check in GPAW calls Libxc through a wrapper of our own for LAK and HLE17, and makes some of its PAW files afresh."}, "structure": {"cell": {"a": 8.029, "b": 10.722, "c": 8.041}, "sites": [["Th", "8d", 0.262, 0.1471, -0.0129], ["Se", "4c", 0, 0.7496, 0.25], ["Se", "8d", 0.11, 0.1021, 0.3596], ["Se", "8d", 0.1325, 0.3927, 0.1162]], "relaxed_in": "r²SCAN", "starting_structure": "a measured one from the Crystallography Open Database"}, "values": {"band_gap_in_mTASK_in_eV": 1.27, "excess_of_the_least_direct_gap_over_the_band_gap_in_mTASK_in_eV": 0.03}, "notes_on_the_results": {"notes": ["Band gap in mTASK, by VASP, on the structure that r²SCAN gave: 1.27 eV, indirect, from a point near k = (0.43, 0.5, 0.08) to the zone-boundary point k = (0.5, 0, 0). The least direct gap is 1.30 eV, at a point near k = (0.49, 0.02, 0.02). Here k is in the reciprocal axes of the conventional cell.", "Band gap in r²SCAN itself, by our DFT code in the ground state: 1.04 eV, indirect, from a point near k = (0.43, 0.49, 0.08) to a point near k = (0.43, 0, 0.08)."]}, "run_times": {"this_calculation": ["VASP, mTASK ground state and band-edge search (28 atoms, 3×3×3 k-mesh): 57 min on 16 vCPUs (AMD EPYC)."]}}